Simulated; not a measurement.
{"formula": "LaCuSn", "space_group": "P6_3/mmc", "property": "pair of antisites", "of": {"defect": "Cu and Sn on each other's sites", "charge": 0}, "method": {"name": "r²SCAN supercell, relaxed in a fixed cell", "program": "dft", "known_error": "It wasn't checked against measurement; in our tests larger cells changed it by up to 0.52 eV, and may change it by more where the two atoms aren't neighbours or leave their sites."}, "notes": ["Two nearby atoms of unlike elements, from among Cu, La and Sn, were exchanged in a supercell of 48 atoms that repeats every 11.5 Å, and all atoms were relaxed in the fixed cell.", "The values leave out spin–orbit coupling."], "caution": "The crystal's structure or ground state is in some doubt; see the notes after the results.", "values": {"energy_to_exchange_two_nearby_atoms_eV": 1.27}, "structure": {"cell": {"a": 4.559, "c": 8.394}, "sites": [["La", "2a", 0, 0, 0], ["Cu", "2c", "1/3", "2/3", 0.25], ["Sn", "2d", "1/3", "2/3", 0.75]], "relaxed_in": "r²SCAN", "starting_structure": "a calculated one from the Materials Project"}, "ground_state": {"method": "r²SCAN", "program": "dft", "energy_above_hull_meV_per_atom": 0, "magnetic_order": "none"}, "notes_on_the_results": {"notes": ["The cheapest pair that stays exchanged is Cu–Sn (2.63 Å), whose exchange takes 1.27 eV.", "The mean distance to the atoms that were nearest to each site goes from 2.63 to 2.77 Å with Sn on Cu's site (2 Sn and 1 Cu, which end at 2.59 to 2.86 Å) and from 2.63 to 2.51 Å with Cu on Sn's site (1 Sn and 2 Cu).", "A learned potential (PET-OMat) gave DFT its first guesses. It finds the crystal itself ready to distort, which may be its own error, so it didn't look for other minima, and one may be lower. Also relaxed: Cu–La (5.67 Å), 3.41 eV higher. Cu–La (3.37 Å) doesn't count, since on relaxing one of the two atoms goes back to its own site. A further pair was relaxed only with that potential, which puts La–Sn (3.37 Å) higher, though it can misrank them.", "The remaining notes are on the crystal's structure and ground state.", "Learned potentials relaxed some other structures of this formula and put them higher, and DFT didn't calculate them, so one may still be lower."]}, "run_times": {"this_property": ["The learned potential PET-OMat, relaxations of a supercell with an antisite pair, 2 runs (48 atoms): 24 s (3 defect positions) and 31 s (1 defect position) on 16 vCPUs.", "r²SCAN relaxation in a fixed cell, 5 runs (48 atoms, 16 k-points): from 31 s (4 steps) to 8.1 min (21 steps) on 16 vCPUs, summing to 11 min.", "r²SCAN single point, 9 runs (48 atoms): from 50 s (16 k-points, spin-polarised) to 4.9 min (5×5×5 k-mesh) on 16 vCPUs, summing to 19 min.", "r²SCAN single point, 2 runs (6 atoms): 8 s (128 k-points) and 26 s (1,000 k-points) on 4 vCPUs (AMD EPYC).", "Together these used 8.3 vCPU-hours.", "Its runs, timed or not, include those on the perfect crystal."]}}